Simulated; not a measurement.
{"formula": "MnAl2(PO4)2(OH)2·8H2O", "space_group": "P-1", "property": "surface energy and band edges", "of": {"face": "(1 0 -3)", "termination": "H (out of O3H2), with H (out of O2H6) at 0.69 Å, half a plane of O at 0.80 Å, half a plane of O at 1.35 Å, O2H5 (out of O2H6) at 1.59 Å, O at 1.96 Å, O3H (out of O3H2) at 2.19 Å and MnAl2P2O2H2 at 2.63 Å beneath it as cut"}, "method": {"name": "r²SCAN+U (U = 1.7 eV on Mn) on a slab", "program": "dft"}, "notes": ["The cut isn't flat, but goes round some atoms.", "The cut breaks 1.9 Al–O (1.93 Å) and 1.9 Mn–O (2.18 Å) bonds per nm², besides 11.1 H···O (1.64 to 2.19 Å) hydrogen bonds, for the two new faces together.", "With a U, the d or f electrons at a face may have several states, and no other was sought.", "The slab is bare and stoichiometric. A learned potential (PET-OMat) chose its cut and starting positions, from which r²SCAN+U relaxed it, with its middle held.", "The remaining notes are on the crystal's structure and ground state.", "In our tests on oxides of divalent Mn or Ni, the gap in r²SCAN with a U was mostly too narrow, by up to 1.8 eV.", "r²SCAN+U can choose the wrong magnetic order, or give one to a crystal that really has none."], "caution": "Some of these results are doubtful; see the notes after them.", "values": {"surface_energy_J_per_m2": null, "ionisation_energy_eV": null, "electron_affinity_eV": null}, "structure": {"cell": {"a": 5.234, "b": 6.934, "c": 10.328, "alpha": 96.74, "beta": 101.66, "gamma": 110.38}, "sites": [["Mn", "1a", 0, 0, 0], ["Al", "1f", 0.5, 0, 0.5], ["Al", "1h", 0.5, 0.5, 0.5], ["H", "2i", 0.0855, 0.6537, 0.813], ["H", "2i", 0.09, 0.5769, 0.264], ["H", "2i", 0.1682, 0.6726, 0.5116], ["H", "2i", 0.1941, 0.4059, 0.9505], ["H", "2i", 0.3158, 0.4951, 0.72], ["H", "2i", 0.3055, 0.9306, 0.2064], ["H", "2i", 0.3247, 0.4239, 0.1029], ["H", "2i", 0.3901, 0.3022, 0.6712], ["H", "2i", 0.463, 0.0153, 0.8713], ["P", "2i", 0.0123, 0.9222, 0.6636], ["O", "2i", 0.0848, 0.51, 0.8026], ["O", "2i", 0.0937, 0.905, 0.8123], ["O", "2i", 0.129, 0.2988, 0.4274], ["O", "2i", 0.1872, 0.9579, 0.352], ["O", "2i", 0.2609, 0.331, 0.0155], ["O", "2i", 0.2856, 0.0439, 0.6244], ["O", "2i", 0.3317, 0.9225, 0.1147], ["O", "2i", 0.3559, 0.7095, 0.497], ["O", "2i", 0.4574, 0.4582, 0.682]], "relaxed_in": "r²SCAN+U (U = 1.7 eV on Mn)", "starting_structure": "a calculated one from the Materials Project", "slab": {"atoms": 164, "thickness_A": 12.5, "surface_cell": {"a": 6.93, "b": 15.59, "gamma": 89.1}}}, "ground_state": {"method": "r²SCAN+U", "program": "dft", "energy_above_hull_meV_per_atom": 1, "magnetic_order": "ferromagnetic", "kind_of_order_is_decided_in_this_method": false}, "notes_on_the_results": {"notes": ["More than 3.5 Å below the face, neighbouring atoms move 0.7 Å against each other as the slab relaxes, so it may no longer be a piece of this crystal. So its figures are unreliable, and none is given as a value.", "The remaining notes are on the crystal's structure and ground state.", "The magnetic order is undecided, since the lowest states are too close to rank with confidence.", "The gap depends on the order: in r²SCAN+U and on the same k-points, another state, with opposed spins and no net moment, has a gap that is 0.07 eV wider."], "on_the_method": {"known_error": "None applies, since it gives no value."}}, "run_times": {"this_property": ["The learned potential PET-OMat, first guess at the structure, which DFT may not use (41 atoms): 15 s on 4 vCPUs (AMD EPYC).", "The learned potential PET-OMat, screening and relaxations of candidate slabs, 7 runs: from 13 s (at most 96 atoms) to 18 min (at most 200 atoms, 10 faces) on 16 vCPUs, summing to 46 min.", "r²SCAN+U relaxation in a fixed cell, 8 runs (spin-polarised, cell with vacuum): from 2.7 min (246 atoms, 6 k-points, 8 steps) to 9.8 min (205 atoms, 6 k-points, 18 steps) on 16 vCPUs, summing to 49 min.", "r²SCAN+U single point, 23 runs (spin-polarised): from 15 s (41 atoms, 42 k-points) to 26 min (123 atoms, 55 k-points, cell with vacuum) on 16 vCPUs (Intel Xeon), summing to 2.1 h.", "r²SCAN+U single point with band energies, 5 runs (spin-polarised): from 15 s (41 atoms, 18 k-points, bands at 1 k-point) to 23 min (123 atoms, 55 k-points, bands at 22 k-points, cell with vacuum) on 16 vCPUs (Intel Xeon), summing to 40 min.", "HSE06 single point with band energies (41 atoms, 18 k-points, bands at 1 k-point, spin-polarised): 58 s on 16 vCPUs (Intel Xeon).", "HSE06 single point, 2 runs (spin-polarised, cell with vacuum): 4.4 min (164 atoms, 2 k-points) and 5.3 min (82 atoms, 8 k-points) on 16 vCPUs (Intel Xeon).", "Together these used 72 vCPU-hours.", "These runs were for 6 cuts of its faces together."]}}